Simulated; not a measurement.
{"formula": "GeSb2Se4", "space_group": "R3m", "property": "relaxed structure and formation energy", "method": {"name": "r²SCAN+rVV10", "program": "dft", "known_error": "On layered crystals in our tests, it missed measured formation enthalpies by 0.08 eV per atom and volumes by 1.9% on average. Its competing phases and elements may have used any of our builds. Put on one zero, their energies agreed within 0.13 meV per atom in nine of ten, but about one magnetic run in fifty ended in another state."}, "notes": ["A learned potential took the relaxation's first steps, and DFT finished it. No distortion of lower symmetry was looked for, except any that an order of spins or orbitals brings, so the crystal may be unstable against one.", "The hull is built from a list of measured and predicted phases of these elements, in the same method. Most of those were relaxed by a learned potential and then loosely by DFT, which in a few left the potential's cell as it was.", "A label such as Sb1 counts that element's sites, in the structure's order.", "The formation energy is relative to diamond Ge, rhombohedral Sb and trigonal Se.", "With spin–orbit coupling a gap in r²SCAN+rVV10 is usually too narrow, so it needn't be nearer the real one than the gap without."], "caution": "Some of these results are doubtful; see the notes after them.", "values": {"formation_energy_eV_per_atom": -0.231, "energy_above_hull_meV_per_atom": 45, "cohesive_energy_eV_per_atom": 3.15, "band_gap_eV": 0.27, "gap_is_direct": true, "least_direct_gap_eV": 0.27, "density_g_per_cm3": 5.78, "volume_Å3_per_atom": 25.93, "magnetic_order": "none", "formation_energy_with_spin_orbit_eV_per_atom": -0.225, "band_gap_with_spin_orbit_eV": 0.0, "states_at_fermi_level_with_spin_orbit_per_eV_per_atom": 0.002, "dimensions_of_bonding": 2, "is_polar": true, "nearest_neighbours_Å": {"Ge–Se": 2.63, "Sb–Se": 2.78}, "neighbours": {"Ge": "6 Se (3 at 2.63 and 3 at 3.18 Å) [GeSe₃ trigonal pyramid]", "Sb1 and Sb2": "6 Se at 2.78 to 3.01 Å [SbSe₆ octahedron, angles 83 to 92°]", "Se1": "3 Sb at 2.80 Å and 3 Ge at 3.18 Å", "Se2": "3 Sb at 2.78 Å", "Se3": "3 Ge at 2.63 Å", "Se4": "6 Sb (3 at 2.96 and 3 at 3.01 Å)"}, "shortest_distances_of_other_pairs_Å": {"Ge–Ge": 3.98, "Sb–Sb": 3.98}, "lowest_mixture_of_other_formulas": [{"formula": "Sb2Se3", "space_group": "Pnma", "share_of_atoms": 0.714, "formation_energy_eV_per_atom": -0.289, "structure_is_from": "the Materials Project"}, {"formula": "GeSe", "space_group": "R-3m", "share_of_atoms": 0.286, "formation_energy_eV_per_atom": -0.242, "structure_is_from": "Alexandria"}], "energy_above_that_mixture_meV_per_atom": 45}, "structure": {"cell": {"a": 3.984, "c": 39.616}, "sites": [["Ge", "3a", 0, 0, 0], ["Sb", "3a", 0, 0, 0.1416], ["Sb", "3a", 0, 0, 0.5708], ["Se", "3a", 0, 0, 0.2777], ["Se", "3a", 0, 0, 0.4358], ["Se", "3a", 0, 0, 0.6987], ["Se", "3a", 0, 0, 0.8572]], "relaxed_in": "r²SCAN+rVV10", "before_relaxation": {"source": "a calculated one, made by putting other elements into a structure from the Materials Project or the Crystallography Open Database and relaxing it with the learned potential PET-OMat", "space_group": "R3m", "cell": {"a": 4.019, "c": 41.277}, "sites": [["Ge", "3a", 0, 0, 0], ["Sb", "3a", 0, 0, 0.1455], ["Sb", "3a", 0, 0, 0.5716], ["Se", "3a", 0, 0, 0.2772], ["Se", "3a", 0, 0, 0.4409], ["Se", "3a", 0, 0, 0.6978], ["Se", "3a", 0, 0, 0.8594]]}}, "notes_on_the_results": {"notes": ["The values with spin–orbit coupling rest on a further run, with no atom moved. All the others leave it out. The states at the Fermi level that it has with the coupling are averaged over about 0.1 eV, and the mesh of k-points doesn't resolve so few.", "With a gap as narrow as this crystal's, r²SCAN+rVV10 can put the wrong valley lowest, as it does in Ge.", "Through its 6 Se, Ge shares edges with 6 Ge and 3 Sb, and corners with 3 Sb. Through its 6 Se, Sb1 shares edges with 9 Sb, and corners with 3 Sb (Sb–Se–Sb 179°). Through its 6 Se, Sb2 shares edges with 3 Ge and 9 Sb, and corners with 3 Ge and 3 Sb (Sb–Se–Sb 179°).", "The strongest bonds, judged by their lengths, form layers, and the shortest contact between those is Se–Se at 3.62 Å.", "Another structure of this formula, one from OQMD in space group R-3m, lies 15 meV per atom below the crystal. That structure has a formation energy of −0.246 eV per atom and 25.7 Å³ per atom, and is listed with 7 atoms in its primitive cell. On its own mesh of k-points, that structure's gap is 0.7 eV in r²SCAN+rVV10 (a full calculation, which looks between those k-points, may find it up to 1 eV narrower, or closed).", "The GeSe in the mixture lies 29 meV per atom below a measured form, which is in space group Pnma (COD 1528768).", "No moments survive from a start with parallel spins.", "The band gap is direct, at a point near k = (0.02, 0.02, 1.46). The valence bands are as high at a point near k = (0, 0.1, 0.26), to within 0.01 eV. Here k is in the reciprocal axes of the conventional cell.", "With spin–orbit coupling any gap is at most 0.05 eV.", "In r²SCAN+rVV10, a gap as narrow as this crystal's is often half the real one, or less."]}, "run_times": {"relaxation_and_ground_state": ["r²SCAN+rVV10 single point, 2 runs (7 atoms): 8 s (100 k-points) and 13 s (64 k-points, spin-polarised) on 4 vCPUs (Intel Xeon).", "r²SCAN+rVV10 relaxation, 2 runs (7 atoms): 18 s (121 k-points, 9 steps) and 28 s (256 k-points, 7 steps) on 4 vCPUs.", "r²SCAN+rVV10 single point with band energies, 5 runs (7 atoms, 128 k-points): from 9 s (bands at 43 k-points) to 31 s (bands at 67 k-points) on 4 vCPUs (Intel Xeon), summing to 98 s.", "r²SCAN+rVV10+SOC single point with band energies, 2 runs (7 atoms, 100 k-points): 44 s (bands at 11 k-points) and 4.4 min (with a search for the band edges over many further k-points) on 4 vCPUs.", "r²SCAN+rVV10+SOC single point with density of states (7 atoms, 121 k-points, 968-point k-mesh for the density of states): 73 s on 4 vCPUs (Intel Xeon Platinum 8488C).", "Together these used 36 vCPU-minutes."]}}